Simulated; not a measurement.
{"material": "amorphous Al₄₈La₂₃B₁₆Si₁₃ oxynitride with 31% N", "nominal_atomic_percent": {"Al": 20.38, "B": 6.79, "La": 9.77, "N": 17.84, "O": 39.7, "Si": 5.52}, "how_its_cells_were_made": "The learned potential PET-MAD-S 1.6 cooled 6 melts of about 100 atoms (starting temperature 3800 to 4200 K) at 100 to 110 K/ps, with its pressure corrected to DFT's, to 45% of their starting temperature, and then to 300 K in a few ps. VASP, in r²SCAN+rVV10 without spin, then relaxed each glass's atoms and volume at 0 K. Springs kept the hot anions from pairing. So fast a quench leaves more disorder than a real glass has, and the composition may really crystallise or unmix.", "cell": "Number 1 of 6. One cell's values scatter about the glass's.", "atoms_in_the_cell": {"Al": 21, "B": 7, "La": 10, "N": 18, "O": 40, "Si": 5}, "structure": {"method": "A learned potential's quench, last relaxed in r²SCAN+rVV10 by our DFT code.", "cubic_cell_side_angstrom": 10.849, "positions_angstrom": {"Al": [[2.2, 10.29, 2.92], [0.94, 0.31, 5.62], [8.12, 0.62, 2.31], [4.91, 7.8, 0.54], [6.64, 0.55, 4.82], [9.26, 2.16, 5.63], [10.2, 1.88, 8.08], [7.75, 0.47, 9.68], [5.6, 6.36, 8.79], [5.25, 0.66, 7.93], [3.89, 0.77, 5.19], [10.31, 9.67, 3.49], [0.9, 4.91, 8.36], [3.71, 5.2, 10.45], [9.37, 1.76, 0.29], [5.02, 5.08, 2.36], [0.57, 1.77, 2.77], [4.95, 0.23, 2.13], [2.89, 2.69, 1.45], [10.33, 9.82, 9.61], [10.27, 8.87, 6.51]], "B": [[4.7, 7.43, 6.38], [1.44, 7.64, 3.21], [0.2, 6.35, 6.87], [8.07, 9.04, 4.7], [9.95, 4.15, 4.13], [1.88, 3.22, 9.6], [5.97, 9.19, 9.26]], "La": [[2.81, 10.83, 10.66], [6.07, 3.52, 7.65], [5.0, 8.41, 3.73], [2.59, 8.71, 7.79], [6.3, 3.1, 0.34], [7.96, 6.1, 5.61], [8.48, 7.42, 1.7], [1.99, 3.92, 5.09], [8.54, 7.46, 8.97], [1.04, 7.57, 0.35]], "N": [[5.39, 6.6, 5.42], [5.5, 6.81, 1.97], [8.61, 4.46, 4.03], [2.37, 1.52, 5.94], [0.66, 0.16, 3.82], [3.85, 10.81, 3.6], [7.66, 1.07, 0.57], [9.64, 8.5, 10.77], [6.34, 3.75, 2.54], [1.21, 2.84, 8.32], [9.94, 7.09, 6.49], [5.97, 7.88, 9.83], [10.57, 5.47, 1.19], [9.71, 0.81, 9.55], [1.54, 3.49, 2.55], [7.88, 1.85, 4.41], [5.41, 0.96, 6.12], [5.18, 4.73, 9.51]], "O": [[3.43, 6.95, 10.68], [1.2, 6.69, 7.84], [4.43, 1.61, 1.14], [6.32, 4.1, 5.2], [9.13, 3.4, 10.69], [1.03, 9.49, 6.2], [0.11, 8.06, 3.01], [10.33, 5.31, 9.33], [6.55, 1.5, 8.85], [2.0, 1.11, 1.86], [10.42, 1.04, 6.48], [3.98, 1.95, 8.25], [0.43, 4.97, 6.61], [8.87, 9.9, 2.57], [10.5, 2.9, 4.51], [2.13, 0.25, 8.28], [1.78, 6.38, 2.65], [9.39, 9.41, 5.04], [9.71, 9.35, 8.04], [7.2, 9.78, 9.04], [2.16, 4.6, 9.66], [7.05, 9.74, 5.23], [0.07, 5.13, 3.92], [1.93, 9.45, 1.37], [4.22, 8.66, 6.02], [8.22, 5.83, 10.8], [4.01, 4.32, 6.37], [4.39, 7.01, 7.66], [9.86, 1.59, 1.96], [4.84, 9.98, 8.85], [8.91, 2.85, 7.24], [1.2, 9.3, 9.66], [6.46, 0.23, 3.01], [2.38, 8.45, 3.7], [2.22, 2.43, 10.6], [7.8, 7.87, 4.04], [4.04, 4.82, 3.86], [7.01, 5.89, 7.78], [3.89, 4.28, 1.13], [4.77, 9.55, 1.15]], "Si": [[2.47, 1.68, 7.66], [9.6, 4.95, 10.76], [4.9, 5.02, 5.22], [7.27, 3.43, 3.89], [0.78, 5.03, 2.41]]}}, "density": {"method": "The volume that VASP's r²SCAN+rVV10 gave after the learned potential's quench.", "known_error": "It was 4% from the measured density (root mean square) in 45 oxide glasses and dense films.", "g_per_cm3": 3.98}, "thermal_conductivity": {"method": "Calculated by the harmonic theory of Allen and Feldman, in r²SCAN+rVV10 without spin, by our plane-wave PAW DFT code. That relaxed the cell's atoms again at its volume, to 0.003 eV/Å, and found its force constants by perturbation theory, at 500 eV and Γ. They were interpolated to 4×4×4 wavevectors, with the long-ranged forces of the Born charges. A mode's diffusivity sums its couplings to the others by the heat flux, and we gave that sum's delta function a Gaussian's standard deviation of 1.4 meV, which is four spacings of the lower half of the modes. The modes have Bose–Einstein statistics, and the structure is frozen at every temperature. Anharmonicity, the long free paths of sound waves, any electrons' heat and a film's interfaces are left out.", "known_error": "It usually reads low, and it failed its check on films. For about 55 bulk oxide glasses at room temperature, it gave a median 0.8 of the measured value, and 0.65 to 1.1 for eight in ten. About a quarter of those were measured as diffusivities, which we multiplied by our own heat capacities. For 19 oxide and nitride films the median was 0.8 too, but that range was 0.5 to 1.6, and it predicted the changes between one laboratory's films no better than assuming none. In–Zn and In–Ga–Zn oxides read 0.45 to 0.75, and no oxide of Hf or Zr could be checked. Other temperatures are nearly unchecked, and the cold values can be much lower still, as Si₃N₄'s was at 100 K.", "at_300_k_w_per_m_k": 0.834, "along_x_y_and_z_at_300_k_w_per_m_k": [0.798, 0.837, 0.867], "by_temperature_w_per_m_k": {"100 K": 0.371, "150 K": 0.547, "200 K": 0.676, "250 K": 0.768, "300 K": 0.834, "400 K": 0.918, "500 K": 0.967, "600 K": 0.996}}, "dielectric_response": {"method": "Perturbation theory in r²SCAN+rVV10 by our DFT code, on a shifted 2×2×2 mesh, with the ions' part from the harmonic modes at Γ. One soft mode can dominate that part in a cell.", "known_error": "These weren't themselves checked against measurements. In 356 oxide cells both constants were a median 2% above those of a method in VASP, whose static constant erred by about 25% against measured oxides. That one was 1.6 to 1.8 times too high for five of nine films with much La or Zr, and only 0.4 to 0.6 of the four highest measured constants, those of Nb₂O₅, SrTa₂O₆, LaLuO₃ and a bismuth borate.", "electronic_dielectric_constant": 3.6, "static_dielectric_constant": 11.4, "mean_born_charges_e": {"Al": 2.66, "B": 2.08, "La": 3.94, "N": -2.41, "O": -2.05, "Si": 3.09}}, "run_times": ["r²SCAN+rVV10 relaxation, perturbation theory with a field and Allen–Feldman sums in our DFT code (101 atoms): 436 s on 16 vCPUs (AMD EPYC)."]}